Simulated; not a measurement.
{"formula": "SrAg(CO3)2", "space_group": "C2/c", "property": "altermagnetism and spin splitting", "method": {"name": "r²SCAN", "program": "dft", "known_error": "Its classing of a given order agreed with a second analysis for all 137 antiferromagnets in our tests, so it is as sure as the calculated order and structure."}, "notes": ["The remaining notes are on the crystal's structure and ground state.", "r²SCAN can choose the wrong magnetic order, or give one to a crystal that really has none."], "caution": "The crystal's structure or ground state is in some doubt; see the notes after the results.", "structure": {"cell": {"a": 7.885, "b": 10.71, "c": 6.929, "beta": 111.9}, "sites": [["Ag", "4e", 0, 0.1122, 0.25], ["Sr", "4e", 0, 0.5885, 0.25], ["C", "8f", 0.2487, 0.3484, 0.2832], ["O", "8f", 0.1243, 0.3987, 0.1281], ["O", "8f", 0.1477, 0.076, 0.5754], ["O", "8f", 0.2281, 0.2694, 0.7013]], "relaxed_in": "r²SCAN", "starting_structure": "a calculated one from the Alexandria database"}, "values": {"is_altermagnet": false, "largest_spin_moment_within_a_sphere_μB": 0.29}, "ground_state": {"method": "r²SCAN", "program": "dft", "energy_above_hull_meV_per_atom": 69, "magnetic_order": "antiferromagnetic"}, "notes_on_the_results": {"notes": ["In the calculated order, spins are opposed in all of the Ag–Ag pairs at 4.22 Å and in all at 5.11 Å. The real crystal's pattern can be another.", "It isn't an altermagnet, since an inversion takes one spin's atoms to the other's, which makes the two spins' bands the same at every k-point. None of the orders that were searched is one.", "The remaining notes are on the crystal's structure and ground state.", "Started from a learned potential's guess instead, DFT relaxes the crystal into another form, with space group C2/c and 13.14 Å³ per atom, which is 36 meV per atom lower, and which the energy above the hull doesn't count.", "In r²SCAN, a gap as narrow as this crystal's is often half the real one, or less."]}}